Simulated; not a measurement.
{"formula": "Pb2SiS4", "space_group": "P2_1/c", "property": "refractive index and optical absorption", "method": {"name": "r²SCAN by independent particles, moved to HSE06's gap, without excitons, local fields, phonons or spin–orbit coupling", "program": "dft", "known_error": "In our tests on 54 crystals with direct gaps over 1.2 eV, it missed the refractive index measured below the gap by 3% on average, while Abbe numbers were about a quarter too high, and absorption near the edge was often only half the measured."}, "notes": ["If p, d or f levels of Pb form a band edge, spin–orbit coupling mixes them, which can brighten a weak or forbidden transition, though not one that parity forbids, and can shrink the spread between polarisations.", "The onsets share the error of HSE06's gap. In our tests on 56 compounds of Tl, Pb or Bi, HSE06 without spin–orbit coupling missed the measured gap by 0.5 eV on average, and was usually too wide.", "Coordinates of k are in the reciprocal axes of the conventional cell.", "The remaining notes are on the crystal's structure and ground state.", "The gap in r²SCAN is typically 20 to 30% too narrow, by our tests.", "With spin–orbit coupling a gap in r²SCAN is usually too narrow, so it needn't be nearer the real one than the gap without."], "caution": "Some of these results are doubtful; see the notes after them.", "structure": {"cell": {"a": 6.637, "b": 6.823, "c": 16.862, "beta": 108.56}, "sites": [["Pb", "4e", 0.2436, 0.2949, 0.0215], ["Pb", "4e", 0.2641, 0.1739, 0.7897], ["Si", "4e", 0.2103, 0.7419, 0.3977], ["S", "4e", -0.0056, 0.489, 0.1396], ["S", "4e", -0.0153, 0.5099, 0.6243], ["S", "4e", 0.3807, 0.7221, 0.0273], ["S", "4e", 0.42, 0.7161, 0.3251]], "relaxed_in": "r²SCAN", "starting_structure": "a measured one from the Crystallography Open Database"}, "values": {"refractive_index_at_long_wavelengths": 2.62, "electronic_permittivity": 6.86, "refractive_index_at_589_nm": 2.82, "refractive_index_at_589_nm_by_polarisation": {"at 9° from a": 2.77, "along b": 2.81, "nearly perpendicular to the ab plane": 2.9}, "birefringence_at_long_wavelengths": 0.098, "birefringence_at_589_nm": 0.132, "abbe_number": 9.9, "onset_of_direct_absorption_at_1_per_μm_eV": 3.23, "onset_above_band_gap_eV": 0.26, "onset_of_direct_absorption_at_10_per_μm_eV": 3.42, "direct_absorption_at_589_nm_per_μm": 0, "efficiency_of_an_ideal_solar_cell_0.5_μm_thick_by_direct_absorption_percent": 2.8}, "ground_state": {"method": "r²SCAN", "program": "dft", "energy_above_hull_meV_per_atom": 5, "magnetic_order": "none"}, "notes_on_the_results": {"notes": ["Every transition is moved up by 0.45 eV, which makes the least direct gap 3.00 eV, as in HSE06. The band gap in HSE06 is 2.97 eV, and without phonons nothing is absorbed between the two.", "The transition across r²SCAN's least direct gap, at the zone-boundary point k = (0.5, 0, 0), is forbidden or nearly so: its Kane energy 2|p|²/m is under 0.01 eV. The first transition at that point whose mean Kane energy is 1 eV or more lies 0.43 eV higher.", "Some polarisation reaches 1 per μm at 3.18 eV, and at 3.28 eV all of them do, a spread of 0.10 eV. The first polarisation lies along b and the last at 7° from a, 90° apart.", "Up to 10 eV, the mean ε₂, smoothed by 0.1 eV, has a peak of 12 at 4.4 eV.", "Sunlight (AM1.5G) offers 2.0 mA/cm² above the band gap of 2.97 eV, of which a film 500 nm thick on a mirror, with no reflection at its front, absorbs 1.1. With only the radiative loss of a perfect absorber with that gap, a film's efficiency would be 2.8%.", "Spin–orbit coupling, which is left out, narrows the least direct gap by 0.49 eV, and may move the onsets by as much. The Abbe number would be lower, with the edge so near to blue light. A solar cell's efficiency could be far from this one.", "The remaining notes are on the crystal's structure and ground state.", "Its volume ends 6% larger than in the measured structure from which it began, which is beyond the usual error.", "The crystal lies 5 meV per atom above another structure of this formula, one built by analogy with a form of Pb₂SiSe₄, in space group P2_1/c too but with its atoms arranged differently."]}, "run_times": {"this_property": ["HSE06 single point with band energies (28 atoms, 18 k-points, bands at 7 k-points): 56 s on 32 vCPUs (AMD EPYC).", "r²SCAN single point with independent-particle optics, 2 runs (28 atoms, 30 k-points): 23 s (1 k-point for the optics, 57 empty bands) and 6.7 min (131 empty bands, k·p interpolation between the k-points) on 16 vCPUs (AMD EPYC).", "Together these used 2.4 vCPU-hours."]}}